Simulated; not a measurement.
{"formula": "MnO2", "space_group": "P4_2/m", "property": "electronic permittivity and Born charges", "method": {"name": "HSE06 perturbation theory, with the ions held, on the structure from r²SCAN+U (U = 1.7 eV on Mn), in its magnetic order", "program": "dft", "known_error": "In our tests of HSE06 on 15 magnetic insulators, beside four in which it gave no value or didn't finish, the electronic permittivity was typically 6% from the measured one, and no crystal's mean error was much over 10%, except in two compounds of Eu, whose values were 20 and 51% too high."}, "notes": ["The indices and the reflectance, at normal incidence, hold well below the gap and above the vibrations, and the polarisability is by Clausius and Mossotti's relation. A single permittivity is a mean over directions, and the single index and the reflectance follow from the mean electronic permittivity. The principal indices are listed lowest first, and the birefringence is their spread.", "Tensors have x along a and y in the plane of a and b, and a Born tensor is that of the atom at its site's listed position, with a row for each direction of the field. An element's sites are numbered in the structure's order.", "The structure's stability wasn't tested in HSE06.", "The remaining notes are on the crystal's structure and ground state.", "In our tests on oxides, the gap in r²SCAN with a U missed measured ones by 0.5 eV on average, and was about as often too wide as too narrow.", "r²SCAN+U can choose the wrong magnetic order, or give one to a crystal that really has none."], "caution": "The crystal's structure or ground state is in some doubt; see the notes after the results.", "values": {"electronic_permittivity": 5.09, "refractive_index": 2.26, "principal_refractive_indices": [2.121, 2.121, 2.508], "birefringence": 0.387, "reflectance_below_the_gap": 0.149, "electronic_polarisability_Å3_per_formula_unit": 5.74, "electronic_permittivity_tensor": [[4.5, 0, 0], [0, 4.5, 0], [0, 0, 6.29]], "born_charges_e": [{"site": "Mn1", "mean": 4.12, "tensor": [[0.52, -0.08, 0], [0.3, 5.85, 0], [0, 0, 6.0]]}, {"site": "Mn2", "mean": 4.67, "tensor": [[5.27, -0.6, 0], [-0.85, 2.94, 0], [0, 0, 5.8]]}, {"site": "O1", "mean": -2.61, "tensor": [[-2.56, 1.6, 0], [1.86, -2.29, 0], [0, 0, -3.0]]}, {"site": "O2", "mean": -2.1, "tensor": [[-0.66, 0.11, 0], [-0.26, -2.82, 0], [0, 0, -2.84]]}, {"site": "O3", "mean": -2.01, "tensor": [[-2.63, 0.03, 0], [0.2, -0.45, 0], [0, 0, -2.96]]}]}, "measured": ["Measured on MnO2 (phase not stated): refractive index 2.4."], "structure": {"cell": {"a": 9.344, "c": 2.864}, "sites": [["Mn", "2c", 0, 0.5, 0], ["Mn", "4j", 0.2341, 0.0175, 0], ["O", "4j", 0.0842, 0.1525, 0], ["O", "4j", 0.1121, 0.6703, 0], ["O", "4j", 0.4049, 0.9051, 0]], "relaxed_in": "r²SCAN+U (U = 1.7 eV on Mn)", "starting_structure": "a calculated one from the Materials Project"}, "ground_state": {"method": "r²SCAN+U", "program": "dft", "energy_above_hull_meV_per_atom": 27, "magnetic_order": "antiferromagnetic"}, "notes_on_the_results": {"notes": ["The remaining notes are on the crystal's structure and ground state.", "The crystal lies 27 meV per atom above another structure of this formula, a measured one (COD 1514234) in space group P4_2/mnm."]}, "run_times": {"this_property": ["HSE06 single point (18 atoms, 16 k-points, spin-polarised): 51 s on 16 vCPUs (Intel Xeon).", "HSE06 DFPT permittivity and Born charges with their ground state (18 atoms, 16 k-points, further k-points of its own for the field's response, spin-polarised): 10 min on 32 vCPUs (Intel Xeon).", "Together these used 5.7 vCPU-hours."]}}